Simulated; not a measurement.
{"formula": "CoRuSb4", "space_group": "P2/m", "property": "Mössbauer parameters", "of": {"nucleus": "121Sb"}, "method": {"name": "r²SCAN", "program": "dft", "known_error": "In our tests its isomer shifts missed 16 measured ones by 0.5 mm/s on average, and its quadrupole couplings missed 83 measured ones of various elements, three of them Sb's, by 10% in the median."}, "notes": ["The parameters are for atoms at rest. Velocities are for the γ ray of 37.13 keV. The coupling is eQVzz, for the ground level's tabulated quadrupole moment Q of −543 mb (Stone, IAEA, INDC(NDS)-0833, 2021). A site's number counts its element's sites in the structure's order.", "The hyperfine field rests on the calculated magnetic order, leaves out its orbital and dipolar parts, and isn't given as a value. At Sb in Pd₂MnSb it was 15% too large (Phys. Rev. C 13, OSTI 7362589).", "The isomer shift is against InSb, from the density at the nucleus by a straight line that is fitted to the measured shifts of 16 sites. In our tests that line put InSb itself at +0.47 mm/s, and not at zero. How well it ranks similar crystals hasn't been tested.", "Spin–orbit coupling is left out, which can move the gradients at and beside Sb. In our tests it moved some heavy elements' by next to nothing, and Bi's in Bi₂Se₃ by over half.", "The gradients are those of the magnetic state, whose order, uneven filling of the orbitals or slight distortion can give a site a gradient or an asymmetry that the structure's symmetry forbids.", "The remaining notes are on the crystal's structure and ground state.", "r²SCAN puts the magnetic metals Cr, Fe and Co too low in energy beside many of their compounds, so one that has been made can seem unstable, most of all where that element is among its competing phases.", "The ground state's two gaps alone don't show whether spin–orbit coupling has inverted the bands.", "r²SCAN can choose the wrong magnetic order, or give one to a crystal that really has none."], "caution": "The crystal's structure or ground state is in some doubt; see the notes after the results.", "values": {"sites": {"Sb1": {"isomer_shift_mm_per_s": -0.31, "quadrupole_coupling_mm_per_s": 10.4, "Vzz_1e21_V_per_m2": -23.7, "asymmetry": 0.4, "Vzz_axis": "towards a neighbouring Ru", "contact_hyperfine_field_T": null}, "Sb2": {"isomer_shift_mm_per_s": -0.12, "quadrupole_coupling_mm_per_s": 9.87, "Vzz_1e21_V_per_m2": -22.5, "asymmetry": 0.61, "Vzz_axis": "at 19° to its shortest bond (to Co)", "contact_hyperfine_field_T": null}}, "mean_isomer_shift_mm_per_s": -0.21}, "structure": {"cell": {"a": 5.803, "b": 3.277, "c": 6.558, "beta": 90.14}, "sites": [["Ru", "1a", 0, 0, 0], ["Co", "1h", 0.5, 0.5, 0.5], ["Sb", "2m", 0.1981, 0, 0.3646], ["Sb", "2n", 0.3177, 0.5, 0.852]], "relaxed_in": "r²SCAN", "starting_structure": "a guess, made by putting other elements into a known structure and scaling its cell"}, "ground_state": {"method": "r²SCAN", "program": "dft", "energy_above_hull_meV_per_atom": 31, "magnetic_order": "antiferromagnetic"}, "notes_on_the_results": {"notes": ["At Sb1 the calculation gives a contact hyperfine field of zero.", "At Sb2 the calculation gives a contact hyperfine field of size 2.2 T.", "By Löwdin's projections, Sb1's valence shell holds 1.69 s and 3.31 p electrons, of which the p orbital along the axis of Vzz holds 1.24 electrons, and the two across it 1.04 each on average; Sb2's valence shell holds 1.66 s and 3.26 p electrons, of which the p orbital along the axis of Vzz holds 1.22 electrons, and the two across it 1.02 each on average. These counts move charge from anions to cations, so they compare only between sites with like neighbours, and to about 0.03 electron. In our tests such counts followed large changes of a gradient, but not always those of about 10%. In a few test crystals an s electron was worth about −19 mm/s of shift, and a p electron +1.", "The remaining notes are on the crystal's structure and ground state.", "In r²SCAN, a gap as narrow as this crystal's is often half the real one, or less."]}, "run_times": {"this_property": ["r²SCAN single point with electric field gradients (12 atoms, 405 k-points, spin-polarised): 50 s on 16 vCPUs (AMD EPYC).", "r²SCAN single point (12 atoms, 405 k-points, spin-polarised): 54 s on 16 vCPUs (AMD EPYC).", "Together these used 28 vCPU-minutes."]}}